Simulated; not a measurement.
{"defect": "O in place of N", "place": "4.3 Å inside the electrode from interface 1", "stack": "monoclinic HfO₂(001) between TaN(001) electrodes", "series": ["O in place of N, in a stack of monoclinic HfO₂(001) between TaN(001) electrodes, by its depth"], "model": "The clean cell has 310 atoms and an area of 132 Å², with sides of 11.5 and 11.6 Å. It repeats the electrode and the oxide with no vacuum, so it's a shorted capacitor with two interfaces, whose outer planes of metal are 19.0 Å apart. The electrode is 5 atomic planes of stoichiometric rock-salt TaN(001). It's strained by +3.4% and +2.0% in the plane, to fit the oxide, which has r²SCAN's lattice. The oxide has its exact formula, with no further oxygen for the electrode. From interface 1 to 2, its planes of 10 cations have 12, 18, 20, 20, 20, 19 and 11 O atoms before, between and after them. The electrode has drawn O outwards, so that the oxide's outer layers are rebuilt and have O vacancies of their own. The learned potential PET-MAD annealed its faces from 2200 K, with springs that kept the electrode whole and the layers from mixing. r²SCAN took the lowest of 2 such stacks, tried 28 local disturbances on it (none of the last round lowered it by over 0.06 eV), and relaxed its atoms and period. It is one model, and a real interface has many structures. ", "method": "Plane-wave PAW DFT, with waves that fade out about a cutoff of 510 eV and end at 561, a shifted 2×2×1 k-mesh and 0.2 eV of Gaussian smearing, extrapolated to none. The meta-GGA r²SCAN relaxed all the atoms. The screened hybrid HSE06, the meta-GGA LAK and the GGA PBEsol are single points on its structures. Each functional's last run had a search for lower electronic states, and a free spin unless a note says otherwise. A hybrid gives the oxide the widest gap of these, and is the least suited to the metal. The learned potential PET-MAD relaxed 11 starts at this site. r²SCAN relaxed 3 of the resulting forms. Before r²SCAN's lowest form was chosen, another learned potential relaxed 64 distortions of the best so far, and r²SCAN relaxed 2 of the new forms that it gave. The lattice is the clean stack's. Every formation energy includes r²SCAN's step to a 4×4×1 mesh, which is +0.03 eV. The oxide's band edges are its bulk's in the same functional, lined up by the potential at its inner atoms. The cell is neutral, so any charge on the defect comes from the electrodes, whose Fermi level sets it. Every value is for this cell's 7.5 × 10¹³ defects per cm², with no correction to a lone defect. Inside the oxide that density favours smaller charges, lowers a positive defect's levels and raises a negative one's. No value has vibrations or temperature.", "known_errors": "Against 10 measured barriers for electrons, in stacks with stoichiometric interfaces, HSE06 was 1.34 eV off on average (42% of their size), mostly too low. That failed our check, as it did no better between like cases than predicting no change. Against 8 measured barriers for electrons, in stacks with oxidised interfaces, HSE06 was 0.80 eV off on average (25% of their size), mostly too low. That failed our check, as it did no better between like cases than predicting no change. A defect's shift of the barrier had the measured sign in 9 of 9 cases in HSE06, as a median over sites, though 7 of those medians were under 0.1 eV. No formation energy or size of a shift was checked. Where this model's barriers differ from a real gate's, a defect inside the oxide can take another charge there, and its energy differs by about its charge times that. In r²SCAN, doubling the cell's area (at one k-point) lowered the formation energies of charged defects inside the oxide by 0.07 to 0.21 eV in HfO₂ (four cases, averaging 3.5% of their mean size) and by 0.4 to 0.5 eV in SiO₂ (three, 23%). It moved two in amorphous Al₂O₃ by −0.1 and +0.7 eV, the second of which had rebuilt the small cell's glass, and two at an interface by up to 0.06 eV. A harder search, from other random starts, agreed within 0.02 eV in 22 of 23 sampled cases, and lowered one O vacancy in a glass by 1.4 eV (23%). Both used only PET-MAD. Further starts from another learned potential lowered 5 of 50 cases by over 0.1 eV, by a median of 0.4 eV (19%) and up to 4.8, and the method says whether this case had those. No search annealed, so a lower form can still be missed, above all in a glass.", "notes": ["The clean oxide has filled states of its own in its gap, 0.5 eV under the Fermi level in r²SCAN.", "In HSE06, LAK and r²SCAN the program warned that some Bader basins are unstable, as they can be in a metal, so those atoms' charges are less sure."], "conventions": "A formation energy exchanges atoms with O₂ molecules and N₂ molecules. Edges and peaks count from the Fermi level, and the near atoms' places from the defect, with z rising through the oxide from interface 1 to 2. The barrier runs from the Fermi level to the oxide's conduction edge. The bands' shift fades towards a far electrode because the two are shorted. The barrier's shift follows that of the bands back to the nearer interface, and a positive one raises the electrode's effective work function.", "the_site_in_the_clean_stack_in_r²SCAN": [{"atom": "N62", "bonds_angstrom": ["Ta 2.15", "Ta 2.17", "Ta 2.28", "Ta 2.35", "Ta 2.36", "Ta 2.37"], "bader_charge": -1.79}], "formation_energy_eV": {"HSE06": -1.08, "LAK": -1.18, "r²SCAN": -1.16, "PBEsol": -1.03}, "shift_of_that_barrier_eV": {"HSE06": -0.01, "LAK": -0.02, "r²SCAN": -0.02, "PBEsol": -0.01}, "agreement_of_the_functionals": {"formation_energy": "the same sign in all, with a spread of 0.15 eV, or 13% of its mean size", "shift_of_the_barrier": "within 0.02 eV of zero in all, with a spread of 0.01 eV"}, "relaxed_structure": {"r²SCAN": {"bonds_angstrom": {"O311": {"Ta96": 2.22, "Ta44": 2.29, "Ta73": 2.34, "Ta66": 2.39, "Ta74": 2.44, "Ta67": 2.46}}, "largest_move_of_a_host_atom_angstrom": {"within 5 Å": 0.31, "beyond": 0.29}, "near_atoms_angstrom": {"O311": [0.0, 0.0, 0.0], "Ta96": [-0.38, -0.25, 2.17], "Ta44": [-0.23, -0.17, -2.27], "Ta73": [0.3, -2.32, 0.03], "Ta66": [2.36, 0.37, -0.04], "Ta74": [-2.31, -0.78, 0.1], "Ta67": [-0.52, 2.4, -0.06], "N84": [1.94, 0.42, 2.08], "N56": [1.59, 2.44, -0.16], "N85": [-0.57, 2.04, 2.05], "N33": [-0.6, 1.98, -2.2], "N63": [-2.56, 1.62, -0.14], "N91": [0.73, -2.06, 2.14], "N32": [2.06, 0.49, -2.23], "N61": [2.5, -1.8, -0.08], "N39": [0.55, -2.23, -2.18], "N40": [-2.44, -0.61, -2.07]}}}, "other_minima_without_the_electronic_search": {"r²SCAN": [{"eV_higher": 0.56, "bonded_to": "six Ta"}, {"eV_higher": 0.63, "bonded_to": "four Ta"}]}, "electrons": {"HSE06": {"oxide_edges_nearest_the_defect_in_the_clean_stack_eV": {"valence": -4.72}, "bader_charges": {"O311": -1.44, "Ta96": 1.9, "Ta44": 1.96, "Ta73": 1.57, "Ta66": 1.83, "Ta74": 1.68, "Ta67": 2.03}, "their_changes_from_the_clean_stack": {"Ta96": -0.05, "Ta44": 0.08, "Ta73": -0.03, "Ta66": -0.04, "Ta74": -0.1, "Ta67": -0.09}, "spin_on_the_near_atoms_muB": 0.0, "shift_of_the_oxide's_bands_eV_by_distance_from_that_interface": {"4 Å": -0.01, "7 Å": -0.01, "9 Å": -0.01, "12 Å": 0.0, "15 Å": 0.0}}, "LAK": {"oxide_edges_nearest_the_defect_in_the_clean_stack_eV": {"valence": -4.11, "conduction": 0.7}, "bader_charges": {"O311": -1.44, "Ta96": 1.94, "Ta44": 2.01, "Ta73": 1.61, "Ta66": 1.88, "Ta74": 1.7, "Ta67": 2.1}, "their_changes_from_the_clean_stack": {"Ta96": -0.06, "Ta44": 0.09, "Ta73": -0.05, "Ta66": -0.05, "Ta74": -0.12, "Ta67": -0.1}, "spin_on_the_near_atoms_muB": 0.0, "shift_of_the_oxide's_bands_eV_by_distance_from_that_interface": {"4 Å": -0.02, "7 Å": -0.01, "9 Å": -0.01, "12 Å": -0.01, "15 Å": -0.01}}, "r²SCAN": {"oxide_edges_nearest_the_defect_in_the_clean_stack_eV": {"valence": -3.93}, "bader_charges": {"O311": -1.42, "Ta96": 1.87, "Ta44": 1.92, "Ta73": 1.54, "Ta66": 1.81, "Ta74": 1.66, "Ta67": 1.99}, "their_changes_from_the_clean_stack": {"Ta96": -0.04, "Ta44": 0.07, "Ta73": -0.03, "Ta66": -0.03, "Ta74": -0.1, "Ta67": -0.09}, "spin_on_the_near_atoms_muB": 0.0, "shift_of_the_oxide's_bands_eV_by_distance_from_that_interface": {"4 Å": -0.02, "7 Å": -0.01, "9 Å": -0.01, "12 Å": -0.01, "15 Å": -0.01}}, "PBEsol": {"oxide_edges_nearest_the_defect_in_the_clean_stack_eV": {"valence": -3.5}, "bader_charges": {"O311": -1.35, "Ta96": 1.77, "Ta44": 1.81, "Ta73": 1.46, "Ta66": 1.72, "Ta74": 1.6, "Ta67": 1.88}, "their_changes_from_the_clean_stack": {"Ta96": -0.03, "Ta44": 0.06, "Ta73": -0.02, "Ta66": -0.03, "Ta74": -0.08, "Ta67": -0.08}, "spin_on_the_near_atoms_muB": 0.0, "shift_of_the_oxide's_bands_eV_by_distance_from_that_interface": {"4 Å": -0.01, "7 Å": -0.01, "9 Å": -0.01, "12 Å": -0.01, "15 Å": -0.01}}}, "run_times": ["search of the defect's forms with the learned potential PET-MAD (310 atoms): 234 s on 16 vCPUs (AMD EPYC).", "relaxation with r²SCAN (310 atoms): 14 s on one H200.", "single point with r²SCAN, 4 runs (310 atoms): 523 to 1,955 s each on 32 vCPUs (AMD EPYC).", "relaxation with r²SCAN, 6 runs (310 atoms): 378 to 1,117 s each on 32 vCPUs (AMD EPYC).", "relaxations with a learned potential, and not DFT (310 atoms): 17 s on one shared H100.", "single point with HSE06, 2 runs (310 atoms): 318 to 378 s each on one H200.", "single point with LAK, 2 runs (310 atoms): 2,741 to 3,911 s each on 32 vCPUs (AMD EPYC).", "single point with PBEsol, 2 runs (310 atoms): 1,035 to 1,764 s each on 32 vCPUs (AMD EPYC)."]}